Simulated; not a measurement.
{"formula": "Na2LiVS4", "space_group": "Pmn2_1", "property": "refractive index and optical absorption", "method": {"name": "r²SCAN by independent particles, moved to HSE06's gap, without excitons, local fields, phonons or spin–orbit coupling", "program": "dft", "known_error": "In our tests on 54 crystals with direct gaps over 1.2 eV, it missed the refractive index measured below the gap by 3% on average, while Abbe numbers were about a quarter too high, and absorption near the edge was often only half the measured."}, "notes": ["The onsets share the error of HSE06's gap. We have no test on such crystals, and in our tests on other compounds of early transition metals HSE06 was usually wider than the measured gap, mostly an edge of absorption, by 0.4 to 1.0 eV.", "The remaining notes are on the crystal's structure and ground state.", "The gap in r²SCAN is typically 20 to 30% too narrow, by our tests."], "structure": {"cell": {"a": 7.885, "b": 6.577, "c": 6.96}, "sites": [["Na", "4b", 0.2489, 0.2024, 0], ["Li", "2a", 0, 0.7702, 0.0693], ["V", "2a", 0, 0.2098, 0.5732], ["S", "2a", 0, 0.0794, 0.2876], ["S", "2a", 0, 0.9575, 0.7691], ["S", "4b", 0.2227, 0.3878, 0.6231]], "relaxed_in": "r²SCAN", "starting_structure": "a calculated one from the Alexandria database"}, "values": {"refractive_index_at_long_wavelengths": 2.3, "electronic_permittivity": 5.27, "refractive_index_at_589_nm": 2.62, "refractive_index_at_589_nm_by_polarisation": {"along a": 2.63, "along b": 2.62, "along c": 2.61}, "birefringence_at_long_wavelengths": 0.019, "birefringence_at_589_nm": 0.021, "abbe_number": null, "onset_of_direct_absorption_at_1_per_μm_eV": 2.43, "onset_above_band_gap_eV": 0.21, "onset_of_direct_absorption_at_10_per_μm_eV": 2.67, "direct_absorption_at_589_nm_per_μm": 0, "efficiency_of_an_ideal_solar_cell_0.5_μm_thick_by_direct_absorption_percent": 13.5}, "ground_state": {"method": "r²SCAN", "program": "dft", "energy_above_hull_meV_per_atom": 33, "magnetic_order": "none"}, "notes_on_the_results": {"notes": ["Every transition is moved up by 0.73 eV, which makes the least direct gap 2.21 eV, as in HSE06. That is also its band gap.", "The transition across r²SCAN's least direct gap, at Γ, is forbidden or nearly so: its Kane energy 2|p|²/m is under 0.01 eV. The first transition at that point whose mean Kane energy is 1 eV or more lies 2.00 eV higher.", "Some polarisation reaches 1 per μm at 2.38 eV, and at 2.57 eV all of them do, a spread of 0.19 eV. By axis, it is first reached at 2.38 eV along a, 2.42 eV along b and 2.57 eV along c.", "Up to 9 eV, the mean ε₂, smoothed by 0.1 eV, has peaks of 6.4 at 3.1 eV, 6.9 at 4.1 eV and 5.2 at 5.9 eV.", "The mean index rises by 0.5350 from 656 to 486 nm, for an Abbe number of 3.0, which doesn't count, since the crystal absorbs at or near those wavelengths.", "Sunlight (AM1.5G) offers 10.4 mA/cm² above the band gap of 2.21 eV, of which a film 500 nm thick on a mirror, with no reflection at its front, absorbs 7.7. With only the radiative loss of a perfect absorber with that gap, a film's efficiency would be 13.5%."]}, "run_times": {"this_property": ["HSE06 single point with band energies (16 atoms, 54 k-points, bands at 6 k-points): 15 s on 16 vCPUs (AMD EPYC).", "r²SCAN single point with independent-particle optics (16 atoms, 48 k-points, 24-point k-mesh for the optics, 136 bands, k·p interpolation between the k-points): 2.3 min on 4 vCPUs (Intel Xeon).", "r²SCAN single point with independent-particle optics (16 atoms, 48 k-points, 1 k-point for the optics, 34 empty bands): 35 s on 4 vCPUs (Intel Xeon).", "Together these used 16 vCPU-minutes."]}}